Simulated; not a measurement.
{"formula": "MgIn14Bi", "space_group": "Amm2", "property": "relaxed structure and formation energy", "method": {"name": "r²SCAN", "program": "dft", "known_error": "On alloys and other crystals with few anions or none in our tests, it missed measured formation enthalpies by 0.05 eV per atom and volumes by 1.5% on average. Its competing phases and elements may have used any of our builds. Put on one zero, their energies agreed within 0.13 meV per atom in nine of ten, but about one magnetic run in fifty ended in another state."}, "notes": ["The hull is built from a list of measured and predicted phases of these elements, in the same method. Most of those were relaxed by a learned potential and then loosely by DFT, which in a few left the potential's cell as it was.", "Without spin–orbit coupling, which lowers free atoms of Tl, Pb, Bi and Po, the cohesive energy is too high.", "The states at the Fermi level are averaged over about 0.1 eV.", "A label such as In1 counts that element's sites, in the structure's order.", "The formation energy is relative to hcp Mg, tetragonal In and rhombohedral Bi.", "Our list of phases has no other structure of this formula, so none was compared."], "caution": "Some of these results are doubtful; see the notes after them.", "structure": {"cell": {"a": 10.904, "b": 6.392, "c": 12.156}, "sites": [["Mg", "2a", 0, 0, 0], ["In", "2b", 0.5, 0, 0.1721], ["In", "2b", 0.5, 0, 0.7018], ["In", "4c", 0.2415, 0, 0.8451], ["In", "4c", 0.267, 0, 0.3328], ["In", "4d", 0, 0.2557, 0.2337], ["In", "4e", 0.5, 0.2516, 0.9419], ["In", "8f", 0.2461, 0.2528, 0.09], ["Bi", "2a", 0, 0, 0.4593]], "relaxed_in": "r²SCAN", "before_relaxation": {"source": "a calculated one from the Alexandria database", "space_group": "Amm2", "cell": {"a": 11.1, "b": 6.698, "c": 11.702}, "sites": [["Mg", "2a", 0, 0, 0], ["In", "2b", 0.5, 0, 0.168], ["In", "2b", 0.5, 0, 0.6715], ["In", "4c", 0.2451, 0, 0.8394], ["In", "4c", 0.2564, 0, 0.336], ["In", "4d", 0, 0.2481, 0.2476], ["In", "4e", 0.5, 0.2464, 0.9188], ["In", "8f", 0.2504, 0.247, 0.0884], ["Bi", "2a", 0, 0, 0.4949]]}}, "values": {"formation_energy_eV_per_atom": -0.001, "energy_above_hull_meV_per_atom": 53, "cohesive_energy_eV_per_atom": 2.35, "band_gap_eV": 0.0, "states_at_fermi_level_per_eV_per_atom": 0.41, "unenhanced_sommerfeld_coefficient_mJ_per_K2_per_mol_of_atoms": 0.96, "density_g_per_cm3": 7.22, "volume_Å3_per_atom": 26.48, "magnetic_order": "none", "formation_energy_with_spin_orbit_eV_per_atom": 0.001, "band_gap_with_spin_orbit_eV": 0.0, "states_at_fermi_level_with_spin_orbit_per_eV_per_atom": 0.41, "dimensions_of_bonding": 3, "is_polar": true, "nearest_neighbours_Å": {"In–In": 3.12, "In–Bi": 3.19, "Mg–Bi": 3.23}, "neighbours": {"Mg": "2 Bi at 3.23 Å and 10 In at 3.24 to 3.59 Å [anticuboctahedron]", "In1 and In6": "12 In at 3.17 to 3.64 Å [anticuboctahedron]", "In2": "12 In at 3.22 to 3.53 Å [anticuboctahedron]", "In3": "11 In at 3.21 to 3.48 Å and 1 Mg at 3.24 Å [cuboctahedron]", "In4": "11 In at 3.20 to 3.55 Å and 1 Bi at 3.29 Å [cuboctahedron]", "In5": "8 In at 3.12 to 3.55 Å, 2 Bi at 3.19 and 3.68 Å and 2 Mg at 3.28 and 3.59 Å [anticuboctahedron]", "In7": "10 In at 3.16 to 3.51 Å, 1 Mg at 3.32 Å and 1 Bi at 3.50 Å [cuboctahedron]", "Bi": "10 In at 3.19 to 3.68 Å and 2 Mg at 3.23 Å [anticuboctahedron]"}, "lowest_mixture_of_other_formulas": [{"formula": "In", "space_group": "Cmce", "share_of_atoms": 0.854, "formation_energy_eV_per_atom": -0.019, "lies_below_the_elements_reference": true, "structure_is_by_analogy": true}, {"formula": "Mg3Bi2", "space_group": "Ia-3", "share_of_atoms": 0.104, "formation_energy_eV_per_atom": -0.324, "structure_is_from": "the Materials Project"}, {"formula": "InBi", "space_group": "F-43m", "share_of_atoms": 0.042, "formation_energy_eV_per_atom": -0.087, "structure_is_from": "the Materials Project"}], "energy_above_that_mixture_meV_per_atom": 53}, "notes_on_the_results": {"notes": ["DFT reaches this structure both by itself and after a learned potential has taken the relaxation's first steps. No distortion of lower symmetry was looked for, except any that an order of spins or orbitals brings, so the crystal may be unstable against one.", "The values with spin–orbit coupling rest on a further run, with no atom moved. All the others leave it out. The coupling's change in the states at the Fermi level is only rough, above all near a band's edge, since its tetrahedra aren't corrected for the bands' curvature.", "The crystal's relaxation moved far from the starting structure.", "The InBi in the mixture lies 63 meV per atom below a measured form, which is in space group P4/nmm (COD 9008957).", "No moments survive from a start with parallel spins."]}, "run_times": {"relaxation_and_ground_state": ["The learned potential PET-MAD, first guess at the structure, which DFT may not use (16 atoms): 15 s on 4 vCPUs (AMD EPYC).", "r²SCAN single point, 3 runs (16 atoms): from 26 s (108 k-points, light settings) to 33 s (24 k-points, spin-polarised) on 4 vCPUs (AMD EPYC), summing to 87 s.", "r²SCAN single point, 2 runs (16 atoms): 14 s (108 k-points, spin-polarised, light settings) and 38 s (540 k-points) on 16 vCPUs (AMD EPYC).", "r²SCAN relaxation, 5 runs (16 atoms): from 14 s (48 k-points, 4 steps) to 2.3 min (540 k-points, 10 steps) on 16 vCPUs (AMD EPYC), summing to 3.9 min.", "r²SCAN single point with band energies (16 atoms, 120 k-points, bands at 118 k-points): 28 s on 16 vCPUs (AMD EPYC).", "r²SCAN single point with density of states (16 atoms, 75 k-points, 600-point k-mesh for the density of states): 27 s on 16 vCPUs (AMD EPYC).", "r²SCAN+SOC single point with density of states (16 atoms, 75 k-points, 600-point k-mesh for the density of states): 89 s on 16 vCPUs (AMD EPYC).", "Together these used 2.0 vCPU-hours."]}}